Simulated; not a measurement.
{"material": "amorphous Al₆₈P₂₆Si₆ oxide", "family": "silicate glasses and oxynitrides", "design": {"base": "Al", "second": "Si", "second_percent": 6, "third": "P", "third_percent": 26, "fourth": null, "fourth_percent": 0, "nitrogen": 0}, "nominal_atomic_percent": {"Al": 24.37, "O": 64.16, "P": 9.32, "Si": 2.15}, "method": "One cell of this glass, which learned potentials quenched from the melt and DFT then relaxed. One cell's values scatter about the glass's. Springs kept the hot anions from pairing. So fast a quench leaves more disorder than a real glass has, and the composition may really crystallise or unmix. VASP then calculated the cells in r²SCAN+rVV10 at one k-point, without spin. A cell counts as relaxed if no force is over 0.15 eV/Å. A learned potential proposes how the ions follow a strain or a field, and directions in which it slides are pinned. That can leave one cell's modulus a fifth too high. The moduli are Voigt's averages, an upper bound. Neighbours are counted within 1.32 times the cation's usual distance to its three nearest anions, and their means are over the cations. The mean bond length averages each kind of bond's median. The formation energy is from the elements' crystals and molecules, whose runs had their own cutoff and k-meshes, with no correction. The electrons' responses are plain r²SCAN's. The spectrum is of independent electrons on a finer mesh, with the empty bands raised by HSE06's shift. Tauc's line is fitted where α is 30,000 to 200,000 per cm, and no gap is given where it ends well below the cells' lowest transitions. The index is at 633 nm, from ε∞ in a finite field, with that spectrum's dispersion.", "check_against_measurements": {"summary": "Against measurements on dense films and bulk glasses of oxides and oxynitrides, this method's mean error, and its root-mean-square error in a change, were: density 1% low and 5% (45 cases); Young's modulus 18% low and 21% (29 cases); index 1% high and 3% (34 cases); dielectric constant κ 3% low and 37% (76 cases); Tauc gap 13% low and 23% (31 cases, and 1 with no value). Over amorphous materials of all sorts, they were 1% high and 2% for 50 bond lengths, and 1% high and 13% for 53 coordination numbers. No formation energy or thermal conductivity was compared.", "properties": {"density": {"bar": "met", "least_change_taken_as_resolved": "12%"}, "Young's modulus": {"bar": "missed, with an error in a change of 21% (23% among films), against a bar of 11% and 64% for predicting no change", "least_change_taken_as_resolved": "26%"}, "refractive index": {"bar": "missed, with an error in a change of 4.1% among films, against a bar of 3.5% and 19% for predicting no change", "least_change_taken_as_resolved": "7%"}, "dielectric constant κ": {"bar": "missed, with an error in a change of 37% (45% among films), against a bar of 15% and 90% for predicting no change", "least_change_taken_as_resolved": "57%"}, "Tauc gap": {"bar": "missed, with an error in a change of 23%, against a bar of 9% and 39% for predicting no change", "least_change_taken_as_resolved": "26%"}, "mean bond length": {"bar": "missed, with an error in a change of 2.7% among films, against a bar of 2% and 22% for predicting no change", "least_change_taken_as_resolved": "4%"}, "mean coordination number": {"bar": "missed, with an error in a change of 13% (15% among films), against a bar of 10% and 69% for predicting no change", "least_change_taken_as_resolved": "17%"}}}, "atoms_in_the_cell": {"Al": 25, "O": 64, "P": 9, "Si": 2}, "density_g_per_cm3": 2.728, "youngs_modulus_gpa": 100.665, "mean_coordination": 4.278, "mean_bond_length_angstrom": 1.724, "formation_energy_ev_per_atom": -2.959, "static_dielectric_constant": 5.612, "refractive_index": 1.57, "tauc_gap_ev": 6.259, "bulk_modulus_gpa": 58.558, "shear_modulus_gpa": 41.477, "electronic_dielectric_constant": 2.434, "hse06_gap_between_levels_at_gamma_ev": 5.276, "failures": [], "structure_from_the_learned_potential": {"cubic_cell_side_angstrom": 10.705, "positions_angstrom": {"Al": [[4.227, 8.764, 8.81], [5.793, 0.668, 2.899], [6.542, 8.067, 2.593], [3.733, 3.495, 4.429], [1.533, 8.664, 2.162], [4.121, 3.82, 9.085], [6.373, 9.113, 7.265], [1.185, 3.212, 3.013], [5.393, 2.176, 0.668], [0.917, 6.347, 4.02], [8.434, 2.109, 1.834], [8.071, 9.952, 1.432], [2.612, 5.514, 1.843], [8.759, 2.546, 7.284], [2.474, 2.527, 7.38], [9.27, 8.124, 3.402], [10.487, 3.842, 0.688], [6.229, 6.107, 8.197], [4.405, 6.353, 4.124], [0.143, 0.185, 2.83], [0.416, 7.178, 7.921], [5.332, 1.068, 8.195], [2.687, 1.198, 2.0], [3.158, 5.183, 7.087], [9.545, 4.808, 3.531]], "O": [[2.48, 1.634, 0.243], [6.997, 6.197, 6.373], [6.47, 9.873, 2.215], [0.705, 8.66, 8.857], [10.214, 2.109, 6.49], [1.552, 1.526, 8.582], [1.932, 6.481, 7.335], [2.493, 4.076, 8.401], [5.732, 6.862, 1.6], [3.128, 8.934, 5.041], [9.055, 3.888, 8.293], [4.562, 8.1, 10.461], [8.02, 9.526, 7.176], [5.663, 7.74, 8.069], [3.479, 5.028, 3.367], [9.992, 6.501, 3.346], [3.712, 6.462, 5.721], [9.053, 9.13, 4.782], [9.105, 0.501, 2.161], [2.008, 10.333, 2.444], [6.953, 1.093, 4.277], [0.661, 0.009, 10.327], [3.184, 8.548, 7.424], [0.738, 1.763, 2.178], [7.438, 7.194, 4.008], [6.693, 2.017, 1.901], [2.946, 3.755, 5.972], [10.643, 9.08, 2.74], [1.458, 8.443, 0.444], [10.47, 5.866, 8.82], [0.069, 0.823, 4.465], [2.88, 9.815, 9.604], [0.2, 2.52, 10.35], [5.643, 9.123, 5.662], [1.297, 7.449, 5.233], [5.291, 2.795, 4.792], [8.239, 1.27, 8.413], [4.889, 8.052, 3.612], [1.942, 6.968, 2.656], [4.461, 1.145, 1.745], [7.511, 2.798, 6.073], [7.938, 6.01, 8.808], [5.352, 10.093, 8.39], [7.967, 10.441, 10.428], [5.831, 5.398, 4.304], [10.548, 10.332, 6.634], [9.289, 4.831, 10.617], [8.217, 4.882, 4.6], [4.648, 3.499, 10.672], [1.806, 1.301, 6.166], [9.913, 7.738, 6.853], [1.27, 4.379, 1.558], [2.778, 2.531, 3.323], [5.766, 5.919, 10.004], [3.628, 5.976, 0.568], [4.56, 10.591, 3.955], [0.543, 4.501, 4.089], [8.429, 2.185, 0.044], [4.819, 4.978, 7.873], [8.257, 8.291, 1.935], [4.103, 2.23, 8.175], [6.235, 1.473, 9.811], [9.425, 3.56, 2.241], [5.882, 1.07, 6.54]], "P": [[0.34, 0.927, 5.953], [4.545, 9.263, 4.649], [7.802, 1.138, 9.85], [4.96, 6.723, 0.268], [1.487, 9.362, 9.933], [7.135, 5.938, 4.907], [6.416, 1.948, 5.417], [9.149, 5.179, 9.113], [1.275, 1.488, 10.046]], "Si": [[2.624, 7.678, 6.202], [9.341, 9.137, 6.351]]}}, "structure_relaxed_by_dft": {"cubic_cell_side_angstrom": 10.737, "positions_angstrom": {"Al": [[4.247, 8.795, 8.821], [5.805, 0.668, 2.908], [6.567, 8.098, 2.605], [3.745, 3.512, 4.447], [1.537, 8.703, 2.181], [4.141, 3.824, 9.101], [6.397, 9.138, 7.28], [1.205, 3.236, 3.023], [5.394, 2.178, 0.674], [0.913, 6.372, 4.038], [8.448, 2.123, 1.832], [8.1, 9.986, 1.442], [2.614, 5.547, 1.85], [8.774, 2.54, 7.306], [2.482, 2.532, 7.401], [9.298, 8.148, 3.408], [10.523, 3.84, 0.693], [6.244, 6.124, 8.213], [4.416, 6.373, 4.141], [0.139, 0.194, 2.842], [0.425, 7.204, 7.953], [5.346, 1.066, 8.219], [2.689, 1.204, 2.023], [3.167, 5.196, 7.106], [9.571, 4.823, 3.532]], "O": [[2.484, 1.621, 0.259], [7.017, 6.213, 6.377], [6.499, 9.907, 2.236], [0.726, 8.661, 8.914], [10.21, 2.081, 6.493], [1.567, 1.559, 8.626], [1.94, 6.496, 7.359], [2.513, 4.088, 8.42], [5.759, 6.924, 1.575], [3.155, 8.945, 5.059], [9.13, 3.883, 8.294], [4.562, 8.125, 10.465], [8.043, 9.562, 7.182], [5.687, 7.763, 8.079], [3.486, 5.052, 3.374], [10.019, 6.523, 3.367], [3.722, 6.471, 5.74], [9.092, 9.14, 4.798], [9.131, 0.515, 2.163], [2.006, 10.373, 2.469], [6.951, 1.12, 4.291], [0.68, 0.003, 10.336], [3.194, 8.565, 7.446], [0.745, 1.781, 2.213], [7.46, 7.216, 4.017], [6.706, 2.013, 1.897], [2.951, 3.766, 5.988], [10.667, 9.114, 2.735], [1.51, 8.502, 0.46], [10.477, 5.898, 8.832], [0.067, 0.793, 4.487], [2.895, 9.852, 9.601], [0.202, 2.497, 10.415], [5.657, 9.142, 5.685], [1.306, 7.473, 5.249], [5.299, 2.819, 4.833], [8.241, 1.283, 8.45], [4.913, 8.067, 3.632], [1.93, 6.995, 2.665], [4.466, 1.15, 1.763], [7.518, 2.806, 6.105], [7.941, 5.954, 8.824], [5.378, 10.12, 8.405], [7.978, 10.487, 10.474], [5.848, 5.425, 4.306], [10.588, 10.352, 6.658], [9.337, 4.818, 10.623], [8.235, 4.905, 4.597], [4.662, 3.504, 10.692], [1.786, 1.306, 6.202], [9.952, 7.773, 6.893], [1.276, 4.399, 1.561], [2.8, 2.551, 3.332], [5.768, 5.954, 10.022], [3.652, 6.015, 0.594], [4.586, 10.606, 3.972], [0.542, 4.522, 4.088], [8.442, 2.193, 0.044], [4.836, 4.993, 7.892], [8.282, 8.323, 1.947], [4.116, 2.231, 8.192], [6.241, 1.47, 9.845], [9.441, 3.579, 2.235], [5.891, 1.077, 6.56]], "P": [[0.329, 0.918, 5.969], [4.569, 9.279, 4.664], [7.811, 1.147, 9.887], [4.974, 6.76, 0.258], [1.516, 9.391, 9.962], [7.155, 5.957, 4.911], [6.421, 1.963, 5.442], [9.182, 5.168, 9.122], [1.285, 1.487, 10.086]], "Si": [[2.635, 7.694, 6.221], [9.374, 9.164, 6.371]]}}, "run_times": ["melt and quench on the learned potential PET-MAD-S 1.6 (with VASP's single points, to correct its pressure), 6 runs (100 to 103 atoms): 4,596 to 6,628 s each on 4 vCPUs (AMD EPYC).", "r²SCAN+rVV10 relaxation in VASP, 6 runs (100 to 103 atoms): 215 to 692 s each on 16 vCPUs (AMD EPYC).", "r²SCAN response to a field in VASP, 4 runs (100 to 101 atoms): 647 to 1,241 s each on 16 vCPUs (AMD EPYC).", "r²SCAN response to a field in VASP (again, by damped steps, as the Born charges had missed their sum rule) (100 atoms): 1,807 s on 16 vCPUs (AMD EPYC).", "r²SCAN+rVV10 force constants in VASP, 4 runs (100 to 101 atoms): 383 to 622 s each on 16 vCPUs (AMD EPYC).", "r²SCAN+rVV10 elastic constants in VASP, 6 runs (100 to 103 atoms): 695 to 1,130 s each on 16 vCPUs (AMD EPYC).", "HSE06 levels in VASP, 4 runs (100 to 101 atoms): 101 to 162 s each on 16 vCPUs (AMD EPYC, Intel Xeon).", "r²SCAN optical spectrum in VASP, 4 runs (100 to 101 atoms): 386 to 721 s each on 16 vCPUs (AMD EPYC)."]}